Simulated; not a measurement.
{"step": "cyclo[CH(SiCl)CHCHCHCH]* → (Cp)* + SiCl*", "abbreviations": {"Cp": "cyclopentadienyl, C5H5"}, "face": "NiSi₂(111)", "about": "Part of a network of reactions for the thermal atomic layer deposition of NiSi2 on itself. The slab was cut from the crystal at rev-vdW-DF2's lattice (a = 5.437 Å), and is 10.9 Å thick, with its lowest 50% of atoms held and Si outermost. In rev-vdW-DF2 it had the lowest surface energy of 18 endings of 9 low-index faces that aren't polar, each in its smallest cell, at chemical potentials midway between those of the film's equilibria with its two neighbouring solids. In rev-vdW-DF2's tests of this slab with Cl, CO and an adatom, a finer k-mesh than the energies' moved an energy of adsorption by up to 0.02 eV (2.5%), a wider cell (where the site was the same) by 0.009 eV (1.1%), and more held layers by 0.01 eV (1.2%), where the percentages are of those energies' mean size.", "method": "Plane-wave PAW DFT in our DFT code. rev-vdW-DF2 made the structures and vibrations, from starts that learned potentials proposed, and r²SCAN+rVV10, optB88-vdW and RPBE are single points on those structures. optB88-vdW is close kin to rev-vdW-DF2, so their agreement shows little, and RPBE has no dispersion, so it binds large fragments too weakly. A star marks what is adsorbed. Each fragment is alone in its cell on a clean face, where a film that grows is crowded and rough. Energies are electronic, with no zero-point energy unless they say so. The slab is Ni36Si72, with its lowest 54 atoms held, in a cell of 1.15 nm² by 27.5 Å, with a dipole correction. Its k-mesh is 2×2 shifted for structures and 3×3 shifted for energies, which are extrapolated from a Gaussian smearing of 0.2 eV. Each energy had a search for lower electronic states. rev-vdW-DF2's also tested for a magnet, and the other methods have spin only where it found one. Wavenumbers are with the slab held still, so by the reduced mass the stretch of a bond to one of its atoms is too low, by up to about half where that atom is much the lighter. Reactants and products are each at their lowest found, and apart, from runs that aren't among those timed here. Atoms count as bonded within 1.22 times the sum of their covalent radii plus 0.1 Å, and hollows of different stacking aren't told apart.", "search": "The learned potential PET-MAD began 18 scans and 40 guesses with the bonds half made, and refined the lowest, which it also tried at 24 other places. Another learned potential climbed from 32 copies of the lowest tops. DFT tried 3 of the lowest paths, and a lower one may exist. Moves between sites and conformers are taken to be faster than the step. One calculator jumped between all these structures, which is the likely cause of any warning on its trajectory's energy.", "known_errors": ["Against 15 barriers of small molecules on Ru, Rh, Ir and NiAl, derived from measurements (three are those of functionals that match molecular beams, one of them RPBE), the mean absolute error was 0.41 eV (46% of the mean size) in rev-vdW-DF2, 0.50 (55%) in r²SCAN+rVV10, 0.35 (39%) in optB88-vdW and 0.16 (18%) in RPBE. On average rev-vdW-DF2 put the 7 from the gas 0.56 eV (77%) too low, the 5 splittings on the surface 0.29 eV (31%) too low and the 3 recombinations 0.28 eV (22%) too high. In rev-vdW-DF2, 29 differences between them of over 0.2 eV (0.87 on average) were 58% off, and 86% had the right sign. So rev-vdW-DF2 missed our pass mark (0.2 eV and 25%, with differences under 50% off and 85% right in sign). RPBE met it. Trends between faces are barely tested. No measured case had a halogen, a precursor or a large ligand, or was on Mo or a silicide.", "A random 162 steps were searched again on PET-MAD alone, about three times as hard and from another seed. In rev-vdW-DF2 its top was over 0.1 eV lower (about 14% of a typical barrier) in 24, and that much higher in 11. Only 10 of the lower ones were converged saddles that lead to the products, and those were at most 0.5 eV lower.", "As a test of the program alone, VASP made r²SCAN+rVV10 single points on the same structures for 1099 steps of smaller fragments without spin. Its barriers differed from our DFT code's by a mean 0.004 eV (0.6% of their mean size), and by at most 0.03."], "outcome": "The top is a saddle that was converged on DFT's forces, with a negative curvature along its mode. DFT relaxations from its two sides gave the structures before and after it. Those could stop at 0.05 eV/Å, so either may be a shelf and no true minimum.", "top_above_the_reactants_eV": {"rev-vdW-DF2": 0.72, "r²SCAN+rVV10": 0.86, "optB88-vdW": 0.7, "RPBE": 0.59, "range": "0.27 eV, 38% of their mean size (0.16 eV without RPBE)"}, "reaction_energy_eV": {"rev-vdW-DF2": 0.34, "r²SCAN+rVV10": 0.46, "optB88-vdW": 0.3, "RPBE": 0.14, "range": "0.32 eV, 103% of their mean size (0.16 eV without RPBE)", "signs": "agree"}, "rates": {"about": "By transition-state theory, at kT/h over the highest in free energy of the top and the two sides, with no tunnelling, diffusion or count of equivalent paths. Where two fragments meet, a constant is per site, and is to be multiplied by both coverages. The adsorbate's atoms vibrate harmonically on a rigid slab, with imaginary modes and those under 50 cm⁻¹ raised to that, which understates the entropy of what is loosely bound.", "°C": [200, 300, 400], "forward": {"rev-vdW-DF2_zero_point_change_to_the_top_eV": -0.04, "rev-vdW-DF2_prefactor_over_the_top_at_300_°C_per_s": "1.2e+14", "log10_rate_constant_per_s": {"rev-vdW-DF2": [6.8, 8.1, 9.1], "r²SCAN+rVV10": [5.3, 6.9, 8.0], "optB88-vdW": [7.0, 8.3, 9.2], "RPBE": [8.1, 9.2, 10.0], "range": [2.8, 2.3, 2.0], "range_without_RPBE": [1.7, 1.4, 1.2]}}, "backward": {"rev-vdW-DF2_zero_point_change_to_the_top_eV": -0.01, "rev-vdW-DF2_prefactor_over_the_top_at_300_°C_per_s": "1.2e+12", "log10_rate_constant_per_s": {"rev-vdW-DF2": [8.2, 8.9, 9.4], "r²SCAN+rVV10": [8.0, 8.7, 9.2], "optB88-vdW": [8.0, 8.7, 9.2], "RPBE": [7.4, 8.2, 8.8], "range": [0.8, 0.7, 0.6], "range_without_RPBE": [0.2, 0.2, 0.2]}}}, "in_rev-vdW-DF2": {"apart": {"cyclo[CH(SiCl)CHCHCHCH]*": "Si to 1 Ni and 2 Si; C to 1 Si (×2)", "(Cp)*": "C to 1 Si", "SiCl*": "Si to 1 Ni and 2 Si"}, "along_the_path": {"before": {"eV_against_the_top_on_the_structures_mesh": -0.29, "parting_Si2–C3_Å": 2.1, "bonded": "Si to 1 Ni and 2 Si; C to 1 Si"}, "top": {"eV_against_the_top_on_the_structures_mesh": 0.0, "parting_Si2–C3_Å": 2.15, "bonded": "Si to 1 Ni and 2 Si; C to 1 Si"}, "after": {"eV_against_the_top_on_the_structures_mesh": -0.25, "parting_Si2–C3_Å": 3.15, "bonded": "Si to 1 Ni and 2 Si; C to 1 Si"}}, "at_the_top": {"bonds_to_the_slab_Å": {"Si2–Si(s)": [2.42, 2.43], "Si2–Ni(s)": [2.73], "C7–Si(s)": [2.24]}, "own_bonds_Å": {"Cl1–Si2": 2.12, "Si2–C3": 2.15, "C3–C5": 1.43, "C5–C7": 1.42, "C7–C9": 1.47, "C3–C11": 1.48, "C9–C11": 1.36}, "bader_charge_e": -0.2, "bader_charges_e": {"Cl1": -0.74, "Si2": 0.97, "C3": -0.35, "C5": -0.04, "C7": -0.27, "C9": -0.04, "C11": -0.04}, "work_function_eV": {"clean": 4.74, "with_it": 4.41}, "d_band_centre_of_the_bonded_atoms_when_clean_eV": -2.67, "largest_move_of_a_slab_atom_Å": 0.15, "wavenumbers_cm-1": "90i 57 61 72 80 117 130 167 202 260 285 467 543 568 710 769 785 807 822 886 897 955 987 1033 1039 1093 1232 1304 1332 1379 1499 3038 3071 3117 3133 3136", "structure_Å": "Cl1 0.00 0.00 2.99; Si2 1.47 0.71 1.64; C3 2.86 1.39 3.13; H4 2.48 0.68 3.86; C5 4.21 1.27 2.65; H6 4.76 0.34 2.54; C7 4.67 2.56 2.28; H8 5.73 2.80 2.20; C9 3.66 3.52 2.71; H10 3.74 4.60 2.60; C11 2.59 2.84 3.23; H12 1.66 3.27 3.60; Ni(s) 0.53 0.16 -0.86; Si(s) 0.65 2.36 0.09; Si(s) 2.48 -0.86 0.09; Si(s) 4.44 2.41 0.05"}}, "run_times": ["a search for a fragment's poses with the learned potential PET-MAD (120 atoms): 1,414 s on 16 vCPUs (AMD EPYC).", "a search for a step's saddles with the learned potential PET-MAD (120 atoms): 3,201 s on 16 vCPUs (AMD EPYC).", "rev-vdW-DF2 search for a saddle and its ends in our DFT code, with the learned potential PET-MAD choosing the steps, 2 runs (120 atoms): 522 to 720 s each on 16 vCPUs (AMD EPYC, Intel Xeon).", "rev-vdW-DF2 relaxation of a slab in our DFT code (108 atoms): 33 s on 16 vCPUs (AMD EPYC).", "rev-vdW-DF2 single point on a slab in our DFT code, with a search for lower electronic states, 3 runs (108 to 120 atoms): 26 to 311 s each on 16 vCPUs (AMD EPYC).", "r²SCAN+rVV10 single point on a slab in our DFT code, with a search for lower electronic states, 2 runs (108 to 120 atoms): 128 to 312 s each on 16 vCPUs (AMD EPYC, Intel Xeon).", "optB88-vdW single point on a slab in our DFT code, with a search for lower electronic states, 2 runs (108 to 120 atoms): 47 to 108 s each on 16 vCPUs (AMD EPYC, Intel Xeon).", "RPBE single point on a slab in our DFT code, with a search for lower electronic states, 2 runs (108 to 120 atoms): 43 to 45 s each on 16 vCPUs (AMD EPYC).", "searches for saddles and their ends with a learned potential, and not DFT (120 atoms): 8 s on one shared H100.", "rev-vdW-DF2 force constants of an adsorbate by finite differences in our DFT code, 2 runs (120 atoms): 577 to 934 s each on 16 vCPUs (AMD EPYC, Intel Xeon)."]}